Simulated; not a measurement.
{"material": "4 layers of MoSe₂, stacked as AbA BcB AbA BcB, in a vertical field", "series": ["4 layers of MoSe₂, stacked as AbA BcB AbA BcB: the vertical field changes"], "method": "Plane-wave PAW DFT in VASP, for free-standing layers, in r²SCAN+rVV10, rev-vdW-DF2 and LDA at 380 eV and 12×12 k-points. Each method's structures were relaxed with no field or carriers, and their atoms are held, so only the electrons respond. A uniform field is applied across the layers, with a dipole correction. The stated field is the one in the vacuum, which is D/ε₀, and is positive upward. HSE06 gives single points on the r²SCAN+rVV10 structures, at 350 eV and 6×6 k-points. Levels are generalised Kohn–Sham ones, on the mesh and the lines of symmetry, or for HSE06 on its mesh and at the main method's edges and valleys. There is no spin or spin–orbit coupling. Each layer's type of structure is assumed, and it may never have been made in that form. The FFT grids are set by hand, so that compared runs share them, and VASP warns wherever one is under its accurate size.", "definitions": "A stacking's letters are its planes' sites from the bottom, with capitals for the anions and a space between layers. The potential's step is the electrostatic potential in the vacuum above less that below, and so is positive where the dipole points up. Here the applied field's own drop is taken out, so the step has the layers' own dipole and the induced one. The screened thickness is the step's slope against the field, which for a uniform slab is its thickness times 1 − 1/ε. A gap is null where it wasn't calculated, or where the vacuum's own levels come near the conduction edge. Each list runs over the stated points.", "known_errors": ["The response to a field wasn't checked against measurements. With no field, r²SCAN+rVV10's steps are 10% off measured ones in bilayers and 20% in thicker stacks, for BN and dichalcogenides. It puts MoS₂'s above those of WS₂, MoSe₂ and WSe₂, where the one study of all four puts it lowest.", "With the atoms held, the lattice's own response is missing.", "Band edges and gaps weren't checked against measurements. These methods' gaps, HSE06's included, are usually under a free layer's quasiparticle gap."], "doubts": ["Some of these results are doubtful; see the notes after them."], "fields_V_per_nm": [-2, -1, -0.4, 0, 0.4, 1, 2], "stack": {"potential's_step_mV": {"r²SCAN+rVV10": [-4518.1, -2282.8, -942.2, -48.3, 845.5, 2186.1, 4421.5], "rev-vdW-DF2": [null, -2336.3, -967.6, -54.9, 857.7, 2226.2, 4508.3], "LDA": [-4589.6, -2329.7, -974.1, -70.2, 833.8, 2189.4, 4448.9], "HSE06": [-4477.1, null, null, -46.6, null, null, 4383.7]}, "screened_thickness_A": {"r²SCAN+rVV10": 22.35, "LDA": 22.6, "HSE06": 22.15}, "gap_eV": {"r²SCAN+rVV10": [0.865, 1.062, 1.119, 1.134, 1.125, 1.045, 0.822], "rev-vdW-DF2": [null, 0.892, 0.934, 0.946, 0.94, 0.899, 0.771], "LDA": [0.731, 0.818, 0.85, 0.859, 0.857, 0.829, 0.731], "HSE06": [1.233, null, null, 1.552, null, null, 1.193]}}, "r²SCAN+rVV10_structure_of_the_stack": {"cell_A": [[2.8598, -1.6511, 0.0], [2.8598, 1.6511, 0.0], [0.0, 0.0, 37.0]], "fractional_positions": {"Se": "0.0000 0.0000 0.1887; 0.0000 0.0000 0.2785; 0.3333 0.3333 0.3663; 0.3333 0.3333 0.4561; 0.0000 0.0000 0.5438; 0.0000 0.0000 0.6336; 0.3333 0.3333 0.7216; 0.3333 0.3333 0.8114", "Mo": "0.3333 0.3333 0.2336; 0.6667 0.6667 0.4112; 0.3333 0.3333 0.5887; 0.6667 0.6667 0.7665"}}, "notes_on_the_results": {"doubts": ["No result for rev-vdW-DF2, one point: VASP's electrons didn't converge."]}, "run_times": ["r²SCAN+rVV10 relaxation in VASP, 2 runs (3 atoms): 43 to 107 s each on 8 vCPUs (AMD EPYC).", "r²SCAN+rVV10 relaxation in VASP (12 atoms): 562 s on 16 vCPUs (AMD EPYC).", "r²SCAN+rVV10 single point and bands in a field in VASP, 6 runs (12 atoms): 201 to 1,417 s each on 32 vCPUs (AMD EPYC).", "r²SCAN+rVV10 single point and bands in VASP (12 atoms): 182 s on 32 vCPUs (AMD EPYC).", "rev-vdW-DF2 relaxation in VASP, 2 runs (3 to 12 atoms): 89 to 559 s each on 8 vCPUs (AMD EPYC).", "single point and bands in VASP, with no result: 1,517 s on 16 vCPUs (AMD EPYC).", "rev-vdW-DF2 single point and bands in a field in VASP, 5 runs (12 atoms): 184 to 748 s each on 16 vCPUs (AMD EPYC, Intel Xeon).", "rev-vdW-DF2 single point and bands in VASP (12 atoms): 162 s on 16 vCPUs (AMD EPYC).", "LDA relaxation in VASP, 2 runs (3 to 12 atoms): 33 to 621 s each on 8 vCPUs (AMD EPYC).", "LDA single point and bands in a field in VASP, 6 runs (12 atoms): 125 to 400 s each on 16 vCPUs (AMD EPYC, Intel Xeon).", "LDA single point and bands in VASP (12 atoms): 142 s on 16 vCPUs (AMD EPYC).", "HSE06-D3(BJ) single point in VASP, 3 runs (12 atoms): 370 to 1,913 s each on 32 vCPUs (Intel Xeon)."]}